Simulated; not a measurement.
{"material": "amorphous Al₅₆Hf₃₄Ti₁₀ oxide", "nominal_atomic_percent": {"Al": 20.59, "Hf": 12.5, "O": 63.24, "Ti": 3.68}, "how_its_cells_were_made": "The learned potential PET-MAD-S 1.6 cooled 6 melts of about 99 atoms (starting temperature 3900 to 4400 K) at 86 to 97 K/ps, with its pressure corrected to DFT's, to 45% of their starting temperature, and then to 300 K in a few ps. VASP, in r²SCAN+rVV10 without spin, then relaxed each glass's atoms and volume at 0 K. Springs kept the hot anions from pairing. So fast a quench leaves more disorder than a real glass has, and the composition may really crystallise or unmix.", "cells": 6, "density": {"method": "The volume that VASP's r²SCAN+rVV10 gave after the learned potential's quench.", "known_error": "It was 4% from the measured density (root mean square) in 45 oxide glasses and dense films.", "g_per_cm3": 5.86}, "thermal_conductivity": {"method": "Calculated by the harmonic theory of Allen and Feldman, in r²SCAN+rVV10 without spin, by our plane-wave PAW DFT code. That relaxed each cell's atoms again at its volume, to 0.003 eV/Å, and found its force constants by perturbation theory, at 500 eV and Γ. They were interpolated to 4×4×4 wavevectors, with the long-ranged forces of the Born charges. A mode's diffusivity sums its couplings to the others by the heat flux, and we gave that sum's delta function a Gaussian's standard deviation of 1.3 to 1.4 meV, which is four spacings of the lower half of the modes. The modes have Bose–Einstein statistics, and the structure is frozen at every temperature. Anharmonicity, the long free paths of sound waves, any electrons' heat and a film's interfaces are left out.", "known_error": "It usually reads low, and it failed its check on films. For about 55 bulk oxide glasses at room temperature, it gave a median 0.8 of the measured value, and 0.65 to 1.1 for eight in ten. About a quarter of those were measured as diffusivities, which we multiplied by our own heat capacities. For 19 oxide and nitride films the median was 0.8 too, but that range was 0.5 to 1.6, and it predicted the changes between one laboratory's films no better than assuming none. In–Zn and In–Ga–Zn oxides read 0.45 to 0.75, and no oxide of Hf or Zr could be checked. Other temperatures are nearly unchecked, and the cold values can be much lower still, as Si₃N₄'s was at 100 K.", "numerical_tests": "In tests on three to fourteen oxide cells each, other k-points, a higher cutoff or HSE06 moved the value at 300 K by under 2%. Twice the atoms moved Al₂O₃'s by 2%, and SiO₂'s by −1 ± 8%. VASP's force constants, with our own sum, agreed within 3% in two cells.", "at_300_k_w_per_m_k": 0.998, "its_standard_error_over_the_cells": 0.01, "by_cell_at_300_k_w_per_m_k": {"1": 1.01, "2": 1.01, "3": 1.04, "4": 0.956, "5": 1.02, "6": 0.954}, "thermal_diffusivity_at_300_k_mm2_per_s": 0.392, "by_temperature_w_per_m_k": {"100 K": 0.391, "150 K": 0.602, "200 K": 0.773, "250 K": 0.902, "300 K": 0.998, "400 K": 1.12, "500 K": 1.19, "600 K": 1.24}}, "minimum_thermal_conductivity": {"method": "Cahill and Pohl's formula, for comparison, with the speeds of sound from Voigt's averages of VASP's r²SCAN+rVV10 elastic constants. For those a learned potential proposed how the ions follow a strain.", "known_error": "For about 75 oxides and nitrides, the value at 300 K was a median 1.0 times the measured one, and 0.7 to 1.6 for eight in ten. Such cells' Young's moduli average about a fifth under the measured ones, so the speeds are probably a tenth low.", "longitudinal_and_transverse_speeds_km_per_s": [5.96, 3.15], "at_300_k_w_per_m_k": 1.2, "at_high_temperature_w_per_m_k": 1.4}, "thermodynamics": {"method": "Our harmonic sums over the same r²SCAN+rVV10 modes of our DFT code, at constant volume.", "known_error": "They weren't checked against measurements. They leave out anharmonicity, expansion, the glass transition and the configurational entropy.", "heat_capacity_j_per_g_k": {"100 K": 0.147, "150 K": 0.241, "200 K": 0.322, "250 K": 0.386, "300 K": 0.435, "400 K": 0.501, "500 K": 0.539, "600 K": 0.563}, "vibrational_entropy_at_300_k_j_per_k_and_mole_of_atoms": 16.0, "zero_point_energy_mev_per_atom": 80.8}, "vibrations": {"method": "Our sums over the same harmonic r²SCAN+rVV10 modes and Allen–Feldman diffusivities of our DFT code, with the cells pooled. A participation ratio is 1 where all atoms share a mode's energy equally.", "known_error": "They weren't checked against measurements. In four cells of various glasses, VASP's wavenumbers agreed within about 5 cm⁻¹ (root mean square). So small a cell describes the lowest band poorly, and overstates a localised mode's participation ratio.", "columns": ["per cent of the modes", "their mean diffusivity in mm²/s", "per cent of the conductivity at 300 K", "their mean participation ratio at Γ", "per cent of the infrared intensity at Γ, by the Born charges of every cell"], "by_wavenumber_per_cm": {"0 to 50": [0.9, 1.198, 4.0, 0.12, 0.1], "50 to 100": [4.9, 0.536, 9.5, 0.15, 0.6], "100 to 150": [6.4, 0.395, 9.0, 0.2, 1.0], "150 to 200": [6.7, 0.389, 9.0, 0.37, 2.3], "200 to 250": [7.0, 0.405, 9.5, 0.45, 3.8], "250 to 300": [7.2, 0.412, 9.5, 0.44, 6.2], "300 to 350": [7.5, 0.414, 9.4, 0.45, 7.2], "350 to 400": [7.3, 0.395, 8.2, 0.44, 7.7], "400 to 450": [6.9, 0.388, 7.0, 0.43, 8.3], "450 to 500": [6.9, 0.361, 6.1, 0.4, 10.2], "500 to 550": [6.6, 0.345, 5.1, 0.39, 9.5], "550 to 600": [6.0, 0.324, 3.9, 0.37, 9.8], "600 to 650": [5.1, 0.292, 2.7, 0.34, 7.8], "650 to 700": [4.7, 0.278, 2.2, 0.31, 7.3], "700 to 750": [4.3, 0.281, 1.8, 0.27, 5.3], "750 to 800": [3.9, 0.267, 1.4, 0.24, 4.5], "800 to 850": [3.4, 0.242, 1.0, 0.2, 3.4], "850 to 900": [2.5, 0.231, 0.6, 0.13, 2.9], "900 to 950": [1.4, 0.174, 0.2, 0.08, 1.3], "950 to 1000": [0.5, 0.112, 0.0, 0.04, 0.5]}}, "dielectric_response": {"method": "Perturbation theory in r²SCAN+rVV10 by our DFT code, on a shifted 2×2×2 mesh, with the ions' part from the harmonic modes at Γ. One soft mode can dominate that part in a cell, so these are medians over every cell.", "known_error": "These weren't themselves checked against measurements. In 356 oxide cells both constants were a median 2% above those of a method in VASP, whose static constant erred by about 25% against measured oxides. That one was 1.6 to 1.8 times too high for five of nine films with much La or Zr, and only 0.4 to 0.6 of the four highest measured constants, those of Nb₂O₅, SrTa₂O₆, LaLuO₃ and a bismuth borate.", "electronic_dielectric_constant": 3.73, "static_dielectric_constant": 15.2, "mean_born_charges_e": {"Al": 2.97, "Hf": 4.76, "O": -2.17, "Ti": 4.52}}, "run_times": ["r²SCAN+rVV10 relaxation, perturbation theory with a field and Allen–Feldman sums in our DFT code, 6 runs (98 to 103 atoms): 485 to 564 s each on 16 vCPUs (AMD EPYC)."]}